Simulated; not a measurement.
{"formula": "BaAuAl2", "space_group": "R-3m", "property": "orbital make-up of the electronic states", "method": {"name": "r²SCAN, with Löwdin's projections of the states", "program": "our DFT code", "known_error": "In our tests on 61 crystals, our DFT code and VASP agreed within 0.05 eV on a centre and 1 point on a share nine times in ten, but another choice of orbitals often changes a share by 10 to 60% of itself, and typically moves a centre by 0.1 eV, or by 0.3 for an early metal's d and 0.7 for a metal's p."}, "notes": ["Our DFT code projects the states on free atoms' orbitals, made orthogonal by Löwdin's method, and our own script averages over energy, so counts and shares are approximate.", "A shell's centre is the mean energy of the middle 80% of its filled states, over all its element's atoms, and its marks are the means around their 10% and 90% points. Its count includes its share of the bonds, so a formally empty shell has one too.", "Energies are from the Fermi level, and states are counted down to −12 eV, or −17 for Ba 5p and Al 3p. A shell may have gaps between its marks, so its centre is a mean and needn't be a level. Weight in a distant band can pull a mark far out, and the centre too.", "Densities of states are of both spins, and are converged to about 5%, except beside narrow peaks and in dips. Those at the Fermi level are averaged over about 0.1 eV, so beside a steep edge they take in its tail.", "The rest of the states lies in shells that aren't named, such as most elements' outer s, or in no orbital, as between the atoms. Most metals' empty p shells aren't projected on, so their neighbours' counts and shares take in part of that weight.", "The empty d shell of Ba is projected on for the shares, and not for the counts.", "The d shell of Ba is wide enough to take in part of the neighbours' states, so its weight at the Fermi level can be too high.", "These states are calculated without spin–orbit coupling, which would split Au 5d and Ba 5p."], "caution": "The crystal's structure or ground state is in some doubt; see the notes after the results.", "structure": {"cell": {"a": 4.407, "c": 18.645}, "sites": [["Ba", "3a", 0, 0, 0], ["Au", "3b", 0, 0, 0.5], ["Al", "6c", 0, 0, 0.1988]], "relaxed_in": "r²SCAN", "starting_structure": "a calculated one from the Alexandria database"}, "values": {"filled_shells": {"Ba 5p": {"electrons_per_atom": 6.0, "centre_eV": -14.02, "lower_mark_eV": -14.2, "upper_mark_eV": -13.8}, "Au 5d": {"electrons_per_atom": 9.6, "centre_eV": -5.62, "lower_mark_eV": -6.8, "upper_mark_eV": -4.6}, "Al 3p": {"electrons_per_atom": 2.6, "centre_eV": -2.93, "lower_mark_eV": -7.7, "upper_mark_eV": -0.5}}, "states_at_the_fermi_level_per_eV_per_atom": 0.43, "mean_states_per_eV_per_atom_in_ranges_from_the_fermi_level": {"−1.5 to 0 eV": 0.48, "−0.3 to 0 eV": 0.37, "0 to 0.3 eV": 0.52, "0 to 1.5 eV": 0.45}, "shares_at_the_fermi_level_percent": {"Ba 5d": 41, "Al 3p": 41, "Au 5d": 4, "the rest": 14}, "states_at_the_fermi_level_per_eV_per_atom_of_its_element": {"Ba 5d": 0.7, "Au 5d": 0.071, "Al 3p": 0.35}}, "ground_state": {"method": "r²SCAN", "program": "our DFT code", "energy_above_hull_meV_per_atom": 53, "magnetic_order": "ferromagnetic"}, "notes_on_the_results": {"notes": ["Within 1.5 eV of the Fermi level the density of states, per eV and atom and averaged over about 0.1 eV, is highest (0.56) at +0.25 eV. Within 1.5 eV of the Fermi level it is lowest (0.26) at the upper end of that range.", "The remaining notes are on the crystal's structure and ground state.", "Another structure of this formula, one from Alexandria in space group Cmcm, lies 52 meV per atom below the crystal.", "DFT often gives a metal weak moments that the real one lacks, so this one's may not be real."]}, "run_times": {"this_property": ["Our DFT code, r²SCAN single point with density of states, 2 runs (4 atoms, 10×10×10 k-mesh, 18×18×18 k-mesh for the density of states, spin-polarised): 23 to 60 s each on 16 vCPUs.", "Of these, the runs added for the analysis of the shells (methods run: r²SCAN) used 6.1 vCPU-minutes.", "Of these, the runs added for the analysis of the Fermi level (methods run: r²SCAN) used 16 vCPU-minutes.", "A calculation may also rest on runs that weren't added for it."]}}